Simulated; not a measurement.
{"formula": "PdAs", "space_group": "P6_3/mmc", "property": "electric field gradients and quadrupole couplings", "method": {"name": "r²SCAN", "program": "dft", "known_error": "In our tests on 74 crystals, 83 quadrupole couplings of various elements lay typically 10% from the measured ones, and within 25% four times in five, though small ones can be far off."}, "notes": ["The gradients are for atoms at rest. Vzz is the tensor's principal value of largest size. A coupling is the size of eQVzz/h, for the isotope's tabulated quadrupole moment Q (Stone, IAEA, INDC(NDS)-0833, 2021)."], "caution": "The crystal's structure or ground state is in some doubt; see the notes after the results.", "structure": {"cell": {"a": 3.779, "c": 5.637}, "sites": [["Pd", "2a", 0, 0, 0], ["As", "2c", "1/3", "2/3", 0.25]], "relaxed_in": "r²SCAN", "starting_structure": "a calculated one from the Alexandria database"}, "values": {"sites": {"Pd": {"Vzz_1e21_V_per_m2": null}, "As": {"Vzz_1e21_V_per_m2": 1.41, "asymmetry": 0.0, "Vzz_axis": "along c", "isotope": "75As", "quadrupole_coupling_size_MHz": 10.6, "highest_NQR_line_MHz": 5.29}}}, "ground_state": {"method": "r²SCAN", "program": "dft", "energy_above_hull_meV_per_atom": 67, "magnetic_order": "none"}, "notes_on_the_results": {"notes": ["In 10²¹ V/m², Vzz comes out as −2.72 (asymmetry 0.00) at Pd. That isn't given as a value, since it's what is left of large parts that cancel, on which our codes have disagreed.", "By Löwdin's projections, As's p orbital along the axis of Vzz holds 1.15 electrons, and the two across it 1.15 each on average. These counts move charge from anions to cations, so they compare only between sites with like neighbours, and to about 0.03 electron. In our tests an imbalance of under 0.2 electron followed the gradient poorly.", "The remaining notes are on the crystal's structure and ground state.", "Another structure of this formula, one built by analogy with a form of NiAs, in space group Cmc2_1, lies 15 meV per atom below the crystal."]}, "run_times": {"this_property": ["r²SCAN single point with electric field gradients (4 atoms, 18,000 k-points): 15 s on 16 vCPUs (Intel Xeon).", "r²SCAN single point with electric field gradients (4 atoms, 7,260 k-points): 39 s on 4 vCPUs (Intel Xeon).", "r²SCAN single point (4 atoms, 3,600 k-points): 26 s on 4 vCPUs (Intel Xeon).", "Together these used 8.3 vCPU-minutes."]}}